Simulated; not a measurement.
{"formula": "Nd2Be2SiO7", "space_group": "P-42_1m", "property": "refractive index and optical absorption", "method": {"name": "r²SCAN by independent particles, moved to HSE06's gap, without excitons, local fields, phonons or spin–orbit coupling", "program": "our DFT code"}, "notes": ["The 4f electrons of Nd are held in the core, so every transition from or to them is missing, and the real crystal can absorb light below these onsets.", "The onsets share the error of HSE06's gap. In our tests on 19 crystals other than halides to which it gave over 6 eV, HSE06 missed the measured gap, mostly an edge of absorption, by 0.65 eV on average, and was usually too narrow.", "The remaining notes are on the crystal's structure and ground state.", "Nd is calculated as trivalent, with its 4f electrons held in the core, so their moment and levels are left out. Its PAW file is pslibrary's, regenerated with an added f projector that was set by agreement with VASP.", "The gap in r²SCAN is usually too narrow, but the 4f levels that are left out, above all Pr's and Tb's, can really lie inside a wide gap, and make the real one narrower still."], "values": {"refractive_index_at_long_wavelengths": 1.82, "electronic_permittivity": 3.32, "refractive_index_at_589_nm": 1.84, "refractive_index_at_589_nm_by_polarisation": {"across c": 1.85, "along c": 1.82}, "birefringence_at_long_wavelengths": 0.028, "birefringence_at_589_nm": 0.029, "abbe_number": 60, "onset_of_direct_absorption_at_1_per_μm_eV": 6.87, "onset_above_band_gap_eV": 0.17, "onset_of_direct_absorption_at_10_per_μm_eV": 7.29, "direct_absorption_at_589_nm_per_μm": 0, "efficiency_of_an_ideal_solar_cell_0.5_μm_thick_by_direct_absorption_percent": 0.0}, "structure": {"cell": {"a": 7.471, "c": 4.872}, "sites": [["Nd", "4e", 0.1604, 0.6604, 0.494], ["Be", "4e", 0.365, 0.865, 0.0359], ["Si", "2a", 0, 0, 0], ["O", "2c", 0, 0.5, 0.8312], ["O", "4e", 0.3592, 0.8592, 0.7128], ["O", "8f", 0.0766, 0.1641, 0.8103]], "relaxed_in": "r²SCAN", "starting_structure": "a measured one from the Crystallography Open Database"}, "ground_state": {"method": "r²SCAN", "program": "our DFT code", "energy_above_hull_meV_per_atom": 0, "magnetic_order_without_4f_moments": "none"}, "notes_on_the_results": {"notes": ["Every transition is moved up by 1.07 eV, which makes the least direct gap 6.70 eV, as in HSE06. That is also its band gap.", "The transition across r²SCAN's least direct gap, at Γ, is forbidden or nearly so: its Kane energy 2|p|²/m is under 0.01 eV. The first transition at that point whose mean Kane energy is 1 eV or more lies 0.16 eV higher.", "Some polarisation reaches 1 per μm at 6.86 eV, and at 7.02 eV all of them do, a spread of 0.15 eV. By axis, it is first reached at 6.86 eV across c and 7.02 eV along c.", "Up to 14 eV, the mean ε₂, smoothed, has a peak of 6.9 at 10.2 eV."], "on_the_method": {"known_error": "We have no test with 4f electrons held in the core, and in our tests on 54 other crystals with direct gaps over 1.2 eV, it missed the refractive index measured below the gap by 3% on average."}}, "run_times": {"this_property": ["Our DFT code, HSE06 single point with band energies (24 atoms, 36 k-points, bands at 4 k-points): 2.2 min on 16 vCPUs (AMD EPYC).", "Our DFT code, r²SCAN single point with independent-particle optics, 2 runs (24 atoms, 72 k-points): 68 s (1 k-point for the optics, 65 empty bands) and 5.6 min (87 empty bands) on 4 vCPUs.", "Together these used 62 vCPU-minutes."]}}